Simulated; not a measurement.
{"formula": "Zn3SbI3", "space_group": "Pm", "property": "relaxed structure and formation energy", "method": {"name": "r²SCAN+rVV10", "program": "our DFT code"}, "notes": ["A learned potential took the relaxation's first steps, and DFT finished it. No distortion of lower symmetry was looked for, except any that an order of spins or orbitals brings, so the crystal may be unstable against one.", "The values with spin–orbit coupling rest on a further run, with no atom moved. All the others leave it out. In our tests on six compounds, our DFT code and VASP differed by 0.01 eV per atom on average in the coupling's effect on the formation energy.", "The hull is built from a list of measured and predicted phases of these elements, in the same method. Most of those were relaxed by a learned potential and then loosely by DFT, which in a few left the potential's cell as it was.", "A label such as Zn1 counts that element's sites, in the structure's order.", "The formation energy is relative to hcp Zn, rhombohedral Sb and solid I₂.", "Our list of phases has no other structure of this formula, so none was compared.", "The gap in r²SCAN+rVV10 is typically 20 to 30% too narrow, by our tests."], "structure": {"cell": {"a": 7.125, "b": 4.367, "c": 7.459, "beta": 90.01}, "sites": [["Zn", "1a", 0, 0, 0], ["Zn", "1a", 0.4964, 0, 0.2755], ["Zn", "1b", 0.0306, 0.5, 0.4493], ["Sb", "1a", 0.1409, 0, 0.3123], ["I", "1a", 0.6355, 0, 0.9498], ["I", "1b", 0.1288, 0.5, 0.8072], ["I", "1b", 0.6425, 0.5, 0.4588]], "relaxed_in": "r²SCAN+rVV10", "before_relaxation": {"source": "a calculated one from the Alexandria database", "space_group": "Pm", "cell": {"a": 7.318, "b": 4.469, "c": 7.666, "beta": 90.41}, "sites": [["Zn", "1a", 0, 0, 0], ["Zn", "1a", 0.4978, 0, 0.2687], ["Zn", "1b", 0.0372, 0.5, 0.442], ["Sb", "1a", 0.146, 0, 0.3081], ["I", "1a", 0.6396, 0, 0.9512], ["I", "1b", 0.1163, 0.5, 0.8027], ["I", "1b", 0.65, 0.5, 0.4434]]}}, "values": {"formation_energy_eV_per_atom": -0.435, "energy_above_hull_meV_per_atom": 13, "cohesive_energy_eV_per_atom": 2.18, "band_gap_eV": 1.46, "gap_is_direct": true, "least_direct_gap_eV": 1.46, "density_g_per_cm3": 5.0, "volume_Å3_per_atom": 33.16, "magnetic_order": "none", "formation_energy_with_spin_orbit_eV_per_atom": -0.425, "band_gap_with_spin_orbit_eV": 1.4, "least_direct_gap_with_spin_orbit_eV": 1.4, "dimensions_of_bonding": 3, "is_polar": true, "nearest_neighbours_Å": {"Zn–Sb": 2.54, "Zn–I": 2.62}, "neighbours": {"Zn1 and Zn2": "1 Sb at 2.54 to 2.55 Å and 3 I at 2.62 to 2.78 Å [ZnSbI₃ tetrahedron, angles 104 to 122°]", "Zn3": "2 Sb at 2.54 Å and 2 I at 2.76 and 2.77 Å [ZnSb₂I₂ tetrahedron, angles 103 to 119°]", "Sb": "4 Zn (3 at 2.54 and 1 at 2.55 Å) [tetrahedron, angles 104 to 119°]", "I1": "2 Zn at 2.62 Å (104° apart)", "I2 and I3": "3 Zn at 2.76 to 2.78 Å"}, "lowest_mixture_of_other_formulas": [{"formula": "ZnI2", "space_group": "I4_1/acd", "share_of_atoms": 0.643, "formation_energy_eV_per_atom": -0.673, "structure_is_from": "the Materials Project"}, {"formula": "ZnSb", "space_group": "Pbca", "share_of_atoms": 0.286, "formation_energy_eV_per_atom": -0.055, "structure_is_from": "the Materials Project"}, {"formula": "Zn", "share_of_atoms": 0.071}], "energy_above_that_mixture_meV_per_atom": 13}, "notes_on_the_results": {"notes": ["Through their 3 I, Zn1 and Zn2 each share corners with 5 Zn (Zn–I–Zn 104 to 115°). Through its 2 I, Zn3 shares corners with 4 Zn (Zn–I–Zn 111 to 115°). That count leaves out Sb.", "The relaxed crystal is itself among the listed phases, one from Alexandria.", "No moments survive from a start with parallel spins.", "The band gap is direct, at Γ."], "on_the_method": {"known_error": "On compounds with a large volume per atom in our tests, it missed measured formation enthalpies by 0.06 eV per atom and volumes by 1.7% on average. Its competing phases and elements may have used any of our builds. Put on one zero, their energies agreed within 0.13 meV per atom in nine of ten, but about one magnetic run in fifty ended in another state."}}, "run_times": {"relaxation_and_ground_state": ["The learned potential PET-MAD, first guess at the structure, which DFT may not use (7 atoms): 10 s on 4 vCPUs (Intel Xeon).", "Our DFT code, r²SCAN+rVV10 single point, 3 runs (7 atoms): from 7 s (24 k-points) to 37 s (48 k-points, spin-polarised) on 4 vCPUs, summing to 58 s.", "Our DFT code, r²SCAN+rVV10 relaxation (7 atoms, 48 k-points, 6 steps): 17 s on 4 vCPUs (AMD EPYC).", "Our DFT code, r²SCAN+rVV10 single point with band energies (7 atoms, 48 k-points, bands at 94 k-points): 14 s on 16 vCPUs (Intel Xeon).", "Our DFT code, r²SCAN+rVV10 single point with band energies (7 atoms, 48 k-points, bands at 18 k-points): 12 s on 4 vCPUs (AMD EPYC).", "Our DFT code, r²SCAN+rVV10+SOC single point with band energies (7 atoms, 24 k-points, bands at 10 k-points): 6 s on 16 vCPUs (AMD EPYC).", "Together these used 12 vCPU-minutes."]}}